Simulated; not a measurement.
{"formula": "Th2OsZn", "space_group": "P2_1/m", "property": "plasma frequency and Fermi velocity", "method": {"name": "r²SCAN", "program": "The DFT code and BoltzTraP2 26.3.1", "known_error": "In our tests on 28 metals, its plasma frequencies missed the measured ones by 13% in the median and were mostly too high, most of all in the magnets Fe and FeSn, at 1.7 and 2.6 times the measured."}, "notes": ["BoltzTraP2 interpolated the bands from 2153 irreducible k-points. The sums over the Fermi surface are at 300 K, without spin–orbit coupling. The plasma frequency is Drude's, unscreened. All electrons are taken to have one mean free path λ, which isn't calculated. Correlations that make electrons heavier are left out."], "structure": {"cell": {"a": 6.067, "b": 4.276, "c": 8.058, "beta": 110.7}, "sites": [["Th", "2e", 0.2229, 0.25, 0.4486], ["Th", "2e", 0.2251, 0.25, 0.9171], ["Os", "2e", 0.6831, 0.25, 0.2861], ["Zn", "2e", 0.6505, 0.25, 0.7884]], "relaxed_in": "r²SCAN", "starting_structure": "a calculated one from the Open Quantum Materials Database"}, "values": {"plasma_frequency_eV": 3.75, "rms_fermi_velocity_1e5_m_per_s": 4.51, "resistivity_times_mean_free_path_1e-16_ohm_m2": 17.0, "lowest_plasma_frequency_eV": 3.51, "highest_plasma_frequency_eV": 4.04, "resistivity_times_mean_free_path_along_best_axis_1e-16_ohm_m2": 14.9, "resistivity_times_mean_free_path_along_worst_axis_1e-16_ohm_m2": 18.9}, "ground_state": {"method": "r²SCAN", "program": "dft", "energy_above_hull_meV_per_atom": 36, "magnetic_order": "none"}, "notes_on_the_results": {"notes": ["The plasma frequency is 4.04 eV along b, 3.67 at 3° from the normal to the bc plane and 3.51 at 3° from c, with a root mean square of 3.75. On their own k-mesh, these sums have 0.65 states per eV and atom at the Fermi level.", "The resistivity times λ is 14.9 × 10⁻¹⁶ Ω m² along b, 17.6 at 5° from the normal to the bc plane and 18.9 at 5° from c, with a harmonic mean of 17.0."]}, "run_times": {"this_property": ["r²SCAN single point with band energies, 8 runs (8 atoms, 240 k-points): from 11 s (bands at 320 k-points) to 98 s (bands at 1,077 k-points) on 16 vCPUs, summing to 3.9 min.", "BoltzTraP2, band interpolation and Boltzmann transport, 4 runs (8 atoms): from 4 s (7 bands, 110 irreducible k-points) to 25 s (8 bands, 2,153 irreducible k-points) on 4 vCPUs (AMD EPYC), summing to 44 s.", "Together these used 66 vCPU-minutes."]}}